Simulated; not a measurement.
{"formula": "Y2Hf2Sn2N", "space_group": "I4/mmm", "property": "Bader charges", "method": {"name": "r²SCAN, with Bader's analysis of the density", "program": "our DFT code", "known_error": "In our tests on over 100 crystals, our DFT code's and VASP's mean charges of an element differed by 0.01 e in the median, and by about 0.3 e at most, in perchlorates, where our DFT code's match a calculation with all the electrons."}, "notes": ["A Bader charge is not an oxidation state: in a salt it's usually smaller, and in an alloy it also counts how the atoms share the space.", "Our own script averages the atoms' charges, and gives any maximum of the density on a bond between two like atoms of a non-metal or metalloid to those atoms.", "Electrons between the atoms, as in an electride, count as an atom's unless the density has a maximum there.", "The values leave out spin–orbit coupling."], "values": {"mean_charges_e": {"Y": 1.57, "Hf": 1.34, "Sn": -1.93, "N": -1.96}, "mean_basin_volumes_Å3": {"Y": 17.6, "Hf": 15.8, "Sn": 37.4, "N": 13.0}}, "structure": {"cell": {"a": 4.389, "c": 16.045}, "sites": [["Y", "4e", 0, 0, 0.1649], ["Hf", "4c", 0, 0.5, 0], ["Sn", "4e", 0, 0, 0.3644], ["N", "2a", 0, 0, 0]], "relaxed_in": "r²SCAN", "starting_structure": "a calculated one from the Alexandria database"}, "ground_state": {"method": "r²SCAN", "program": "our DFT code", "energy_above_hull_meV_per_atom": 38, "magnetic_order": "none"}, "run_times": {"this_property": ["Our DFT code, r²SCAN single point with Bader charges (7 atoms, 576 k-points): 21 s on 4 vCPUs (AMD EPYC)."]}}